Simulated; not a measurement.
{"formula": "TlIn2NpCl6", "space_group": "C2/m", "property": "refractive index and optical absorption", "method": {"name": "r²SCAN+rVV10 by independent particles, moved to HSE06's gap, without excitons, local fields, phonons or spin–orbit coupling", "program": "dft", "known_error": "We have no test on magnets, and in our tests on 54 other crystals with direct gaps over 1.2 eV, it missed the refractive index measured below the gap by 3% on average."}, "notes": ["In a magnet one shift for all transitions is crude, and those within an ion's own shell, which colour many such crystals, are missing. With Tl and Np, spin–orbit coupling could lower the edge by anything from almost nothing to about 1.2 eV, and no value from this spectrum is corrected for that. If p, d or f levels of Tl and Np form a band edge, spin–orbit coupling mixes them, which can brighten a weak or forbidden transition, though not one that parity forbids, and can shrink the spread between polarisations. r²SCAN+rVV10 misplaces the f levels of Np, so the transitions from or to them are unreliable.", "Spin–orbit coupling, which is left out, splits a partly filled f shell, and may change the gap and this spectrum markedly.", "The onsets share the error of HSE06's gap. We have no test on such magnets, and in our tests on four magnetic dioxides of actinides HSE06 missed the measured gap by 0.3 eV on average.", "The remaining notes are on the crystal's structure and ground state.", "A partly filled 5f shell has several states in r²SCAN, and a calculation can end in one that is up to 0.1 eV per atom above the lowest, with another gap and another ranking of the magnetic orders.", "The ground state's moments on neptunium are the spins alone, without the orbital moments that spin–orbit coupling brings. The real moments on neptunium, and their order, may be quite different, or they may vanish.", "r²SCAN puts the filled 5f levels of neptunium too high and the empty ones too low, so the real gap may be much wider than r²SCAN's, as it was by 1.5 to 2 eV in our tests of three dioxides.", "With spin–orbit coupling a gap in r²SCAN+rVV10 is usually too narrow, so it needn't be nearer the real one than the gap without.", "r²SCAN+rVV10 can choose the wrong magnetic order, or give one to a crystal that really has none."], "caution": "The crystal's structure or ground state is in some doubt; see the notes after the results.", "structure": {"cell": {"a": 12.778, "b": 7.359, "c": 8.095, "beta": 119.65}, "sites": [["Tl", "2a", 0, 0, 0], ["In", "4i", 0.2378, 0, 0.7081], ["Np", "2d", 0, 0.5, 0.5], ["Cl", "4i", 0.2848, 0, 0.1716], ["Cl", "8j", 0.0916, 0.2494, 0.3558]], "relaxed_in": "r²SCAN+rVV10", "starting_structure": "a calculated one from the Alexandria database"}, "values": {"refractive_index_at_long_wavelengths": 1.9, "electronic_permittivity": 3.63, "refractive_index_at_589_nm": 1.96, "refractive_index_at_589_nm_by_polarisation": {"along b": 1.94, "at 17° from c": 1.96, "at 13° from a": 1.99}, "birefringence_at_long_wavelengths": 0.038, "birefringence_at_589_nm": 0.052, "abbe_number": 20, "onset_of_direct_absorption_at_1_per_μm_eV": 3.19, "onset_above_band_gap_eV": 0.31, "onset_of_direct_absorption_at_10_per_μm_eV": 5.06, "direct_absorption_at_589_nm_per_μm": 0, "efficiency_of_an_ideal_solar_cell_0.5_μm_thick_by_direct_absorption_percent": 2.8}, "ground_state": {"method": "r²SCAN+rVV10", "program": "dft", "energy_above_hull_meV_per_atom": 94, "magnetic_order": "antiferromagnetic"}, "notes_on_the_results": {"notes": ["Every transition is moved up by 1.23 eV, which makes the least direct gap 2.91 eV, as in HSE06. The band gap in HSE06 is 2.88 eV, and without phonons nothing is absorbed between the two.", "The transition across r²SCAN+rVV10's least direct gap is weak: its Kane energy 2|p|²/m is 0.02 eV, as a mean over polarisations. That is summed over the 2 transitions within about 0.03 eV of the lowest. The first transition at that point whose mean Kane energy is 1 eV or more lies 2.26 eV higher.", "Some polarisation reaches 1 per μm at 3.06 eV, and at 3.42 eV all of them do, a spread of 0.36 eV. The first polarisation lies at 5° from a and the last along b, 90° apart.", "Up to 10 eV, the mean ε₂, smoothed by 0.1 eV, has a peak of 6.5 at 7.5 eV.", "Sunlight (AM1.5G) offers 2.5 mA/cm² above the band gap of 2.88 eV, of which a film 500 nm thick on a mirror, with no reflection at its front, absorbs 1.2. With only the radiative loss of a perfect absorber with that gap, a film's efficiency would be 2.8%.", "The remaining notes are on the crystal's structure and ground state.", "Against the structure on which the magnetic orders were first compared, the lowest one's relaxation strains the crystal by up to 2.6% and shifts atoms by up to 0.09 Å."]}, "run_times": {"this_property": ["HSE06 single point with band energies, 2 runs (20 atoms, 15 k-points, bands at 6 k-points, spin-polarised): 12 to 15 min each on 32 vCPUs (Intel Xeon).", "PBEsol+U single point, 3 runs (20 atoms, 4 k-points, spin-polarised): 25 s to 3.2 min each on 4 vCPUs (Intel Xeon), summing to 5.0 min.", "PBEsol+U search for the lowest filling of the orbitals (20 atoms, 4 k-points, spin-polarised, light settings): 5.8 min on 4 vCPUs (Intel Xeon).", "r²SCAN+rVV10 single point with independent-particle optics, 2 runs (20 atoms, 60 k-points, spin-polarised): 5.0 min (1 k-point for the optics, 64 empty bands) and 45 min (138 empty bands, k·p interpolation between the k-points) on 16 vCPUs (Intel Xeon).", "Together these used 29 vCPU-hours."]}}